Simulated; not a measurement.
{"formula": "Pd8InSb2", "space_group": "C2/m", "property": "optical response and colour of a metal", "method": {"name": "r²SCAN", "program": "dft", "known_error": "In our tests on 21 metals, its reflectance near 633 nm missed the measured one by 4 percentage points in the median, but by 19 to 28 in copper, TiN and AuAl₂, and in an earlier test by 38 in VN."}, "notes": ["The spectrum is that of independent particles, without local fields or spin–orbit coupling. The free electrons' damping isn't calculated, but taken as 0.1 eV. The transitions between bands are smeared by 0.1 eV, and their lifetimes, which would smooth peaks and dips, are left out.", "A reflectance is a flat surface's at normal incidence, and the colour is that of its mirror reflection in daylight. They and ε are means over polarisations. The film is free-standing and has that mean ε, and the sunlight is AM1.5G. The sphere is far smaller than the wavelength, and a value for a range is a mean over photon energy.", "The lowest plasmon is taken as the first energy at which ε₁ rises through zero with an ε₂ under 2, or under 5 if that zero is sharp."], "values": {"unscreened_plasma_energy_of_free_electrons_eV": 4.58, "least_unscreened_plasma_energy_over_polarisations_eV": 4.07, "polarisation_of_plasmon_and_onset": "in the direction in which the crystal conducts best", "lowest_plasmon_eV": null, "interband_onset_eV": null, "reflectance_percent": {"450 nm": 53, "550 nm": 58, "633 nm": 59, "650 nm": 60}, "permittivity_at_633_nm": {"ε1": -5.8, "ε2": 18}, "interband_ε2": {"0.5 eV": 100, "0.75 eV": 45, "1 eV": 27, "1.25 eV": 25, "1.5 eV": 24, "2 eV": 18, "3 eV": 10, "5 eV": 6.0}, "plasmonic_quality_−ε1/ε2_at_633_nm": 0.32, "colour_CIELAB": {"L*": 81, "a*": 0, "b*": 4, "C*": 4}, "sunlight_absorbed_by_an_opaque_piece_percent": 37, "daylight_through_a_10_nm_film_percent": 26, "width_of_hyperbolic_range_eV": 0.0, "absorption_of_a_small_sphere_in_water_um2_per_um3": {"400 to 700 nm": 20, "700 to 1350 nm": 5.3}, "mean_interband_ε2_from_800_to_2500_nm": 39}, "structure": {"cell": {"a": 14.855, "b": 4.115, "c": 6.425, "beta": 110.36}, "sites": [["Pd", "4i", 0.0882, 0, 0.459], ["Pd", "4i", 0.1744, 0, 0.9308], ["Pd", "4i", 0.3417, 0, 0.7701], ["Pd", "4i", 0.466, 0, 0.2519], ["In", "2a", 0, 0, 0], ["Sb", "4i", 0.3036, 0, 0.3306]], "relaxed_in": "r²SCAN", "starting_structure": "a calculated one from the Alexandria database"}, "ground_state": {"method": "r²SCAN", "program": "dft", "energy_above_hull_meV_per_atom": 43, "magnetic_order": "none"}, "notes_on_the_results": {"notes": ["The free electrons' plasma energy is 4.58 eV (4.9 along b, 4.7 at 35° from c and 4.1 at 14° from a). The plasmon is given for light polarised in the direction in which the crystal conducts best. That polarisation's ε₁ first rises through zero at 6.41 eV, but with an ε₂ of 4.5 that is too damped to count as a plasmon. With such a loss a zero counts only if its width is under a fifth of its energy, and this one's width is more than that energy. That polarisation has no plasmon up to 24 eV.", "For light polarised in the direction in which the crystal conducts best, the ε₂ of the transitions between bands is already over 1 at 0.3 eV, the lowest energy that is looked at, so no onset is given.", "The absorption of a small sphere of it in water has no strong, clear peak between 0.5 and 5 eV, but rises to 70 μm² per μm³ by 5 eV. The sphere's plasmon needs ε₁ near −3.5 and a small ε₂.", "From 5.61 eV to 7.21 eV, ε₁ is negative for one polarisation and positive for another, and that is the widest of several such stretches. But to count as hyperbolic it has to be larger in size than ε₂ in both, and no such range is 0.05 eV wide. Within that stretch it comes nearest at 6.16 eV, where ε is −0.55 + 4.8i at 25° from a and 0.57 + 5.1i at 45° from c."]}, "run_times": {"this_property": ["r²SCAN single point with independent-particle optics (11 atoms, 384 k-points, 191 bands, k·p interpolation between the k-points): 1.7 min on 16 vCPUs (AMD EPYC)."]}}